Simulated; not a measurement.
{"formula": "MoNiAs", "space_group": "P-62m", "property": "relaxed structure and formation energy", "method": {"name": "r²SCAN", "program": "dft", "known_error": "On compounds other than oxides and halides in our tests, it missed measured formation enthalpies by 0.06 eV per atom and volumes by 1.6% on average. Its competing phases and elements may have used any of our builds. Put on one zero, their energies agreed within 0.13 meV per atom in nine of ten, but about one magnetic run in fifty ended in another state."}, "notes": ["A learned potential took the relaxation's first steps, and DFT finished it. No distortion of lower symmetry was looked for, except any that an order of spins or orbitals brings, so the crystal may be unstable against one.", "The hull is built from a list of measured and predicted phases of these elements, in the same method. Most of those were relaxed by a learned potential and then loosely by DFT, which in a few left the potential's cell as it was.", "In our tests the cohesive energies of 22 transition metals missed by 0.4 eV per atom on average, and a compound carries its elements' errors in proportion.", "The states at the Fermi level are averaged over about 0.1 eV.", "A label such as As1 counts that element's sites, in the structure's order.", "The formation energy is relative to bcc Mo, ferromagnetic fcc Ni and black As (not its usual form).", "Our list of phases has no other structure of this formula, so none was compared."], "structure": {"cell": {"a": 5.979, "c": 3.883}, "sites": [["Mo", "3f", 0.4196, 0, 0], ["Ni", "3g", 0.753, 0, 0.5], ["As", "1a", 0, 0, 0], ["As", "2d", "1/3", "2/3", 0.5]], "relaxed_in": "r²SCAN", "before_relaxation": {"source": "a calculated one from the Alexandria database", "space_group": "P-62m", "cell": {"a": 6.038, "c": 3.907}, "sites": [["Mo", "3f", 0.4194, 0, 0], ["Ni", "3g", 0.7529, 0, 0.5], ["As", "1a", 0, 0, 0], ["As", "2d", "1/3", "2/3", 0.5]]}}, "values": {"formation_energy_eV_per_atom": -0.205, "energy_above_hull_meV_per_atom": 47, "cohesive_energy_eV_per_atom": 4.59, "band_gap_eV": 0.0, "states_at_fermi_level_per_eV_per_atom": 0.82, "unenhanced_sommerfeld_coefficient_mJ_per_K2_per_mol_of_atoms": 1.94, "density_g_per_cm3": 9.51, "volume_Å3_per_atom": 13.36, "magnetic_order": "none", "dimensions_of_bonding": 3, "is_polar": false, "nearest_neighbours_Å": {"Ni–As": 2.3, "Mo–As": 2.51}, "neighbours": {"Mo": "5 As (1 at 2.51 and 4 at 2.64 Å), 6 Ni (2 at 2.78 and 4 at 2.92 Å) and 4 Mo at 3.10 Å [1 more As at 3.47 Å]", "Ni": "4 As (2 at 2.30 and 2 at 2.44 Å), 2 Ni at 2.56 Å and 6 Mo (2 at 2.78 and 4 at 2.92 Å) [NiAs₄ tetrahedron, angles 98 to 114°]", "As1": "6 Ni at 2.44 Å and 3 Mo at 2.51 Å", "As2": "3 Ni at 2.30 Å and 6 Mo at 2.64 Å [AsNi₃Mo₆ tricapped trigonal prism]"}, "lowest_mixture_of_other_formulas": [{"formula": "Mo5As4", "space_group": "I4/m", "share_of_atoms": 0.494, "formation_energy_eV_per_atom": -0.315, "structure_is_from": "the Materials Project"}, {"formula": "Ni11As8", "space_group": "P4_12_12", "share_of_atoms": 0.27, "formation_energy_eV_per_atom": -0.309, "structure_is_from": "the Materials Project"}, {"formula": "MoNi3", "space_group": "Pmmn", "share_of_atoms": 0.236, "formation_energy_eV_per_atom": -0.054, "structure_is_from": "the Materials Project"}], "energy_above_that_mixture_meV_per_atom": 47}, "notes_on_the_results": {"notes": ["Through its 5 As, Mo shares edges with 6 Mo and 6 Ni, and corners with 10 Mo (Mo–As–Mo 120 to 140°) and 6 Ni. Through its 4 As, Ni shares edges with 6 Mo and 2 Ni, and corners with 6 Mo and 10 Ni (Ni–As–Ni 105 to 145°).", "The relaxed crystal is itself among the listed phases, one built by analogy with a form of CrNiAs.", "No lower state came from starting with parallel or opposed spins."]}, "run_times": {"relaxation_and_ground_state": ["The learned potential PET-OMat, first guess at the structure, which DFT may not use (9 atoms): 7 s on 4 vCPUs (AMD EPYC).", "r²SCAN single point, 12 runs: from 8 s (9 atoms, 324 k-points, light settings) to 35 s (9 atoms, 324 k-points, spin-polarised, light settings) on 4 vCPUs (AMD EPYC), summing to 4.1 min.", "r²SCAN single point, 5 runs (18 atoms, spin-polarised, light settings): from 12 s to 29 s (both of those: 180 k-points) on 16 vCPUs (AMD EPYC), summing to 98 s.", "r²SCAN relaxation (9 atoms, 360 k-points, 5 steps): 20 s on 4 vCPUs (AMD EPYC).", "r²SCAN single point with band energies (9 atoms, 490 k-points, bands at 168 k-points): 29 s on 4 vCPUs (AMD EPYC).", "Together these used 46 vCPU-minutes."]}}